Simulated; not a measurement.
{"formula": "Cs2LiRhH6", "space_group": "P-3m1", "property": "spin–orbit splittings at the band edges", "method": {"name": "r²SCAN with spin–orbit coupling", "program": "dft", "known_error": "In our tests on 11 semiconductors with no atom heavier than tellurium, r²SCAN's split-off energies were typically 5% under the measured ones (in Carrier and Wei, arXiv:cond-mat/0403409), while its gaps are usually too narrow, and its spin splittings have had only one test against measurement (Sakano et al., arXiv:1205.3005)."}, "notes": ["The bands, and so the gap, were made self-consistent with spin–orbit coupling, with no atom moved.", "The crystal has an inversion, which with time reversal keeps every level twofold, so no band's spins are split.", "The remaining notes are on the crystal's structure and ground state.", "The gap in r²SCAN is typically 20 to 30% too narrow, by our tests."], "values": {"r²SCAN_gap_without_the_coupling_eV": 3.48, "r²SCAN_gap_with_the_coupling_eV": 3.4, "valence_top_at": "Γ", "conduction_bottom_at": "M", "valence_spin_splitting_meV": 0, "valence_spin_splitting_coefficient_α_eV_Å": 0, "conduction_spin_splitting_meV": 0, "conduction_spin_splitting_coefficient_α_eV_Å": 0}, "structure": {"cell": {"a": 6.269, "c": 4.919}, "sites": [["Cs", "2d", "1/3", "2/3", 0.2383], ["Li", "1a", 0, 0, 0], ["Rh", "1b", 0, 0, 0.5], ["H", "6i", 0.1253, 0.8747, 0.6975]], "relaxed_in": "r²SCAN", "starting_structure": "a calculated one, made by putting other elements into a structure from the Materials Project or the Crystallography Open Database and relaxing it with the learned potential PET-OMat"}, "ground_state": {"method": "r²SCAN", "program": "dft", "energy_above_hull_meV_per_atom": 0, "magnetic_order": "none"}, "notes_on_the_results": {"notes": ["Without the coupling, neither edge is a threefold level that lies clear of the other bands, so no split-off energy is given."]}, "run_times": {"this_property": ["r²SCAN+SOC single point with band energies (10 atoms, 80 k-points, with a search for the band edges over many further k-points): 4 s on 16 vCPUs (Intel Xeon)."]}}